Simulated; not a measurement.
{"formula": "SrCa2Zn3", "space_group": "P4/mmm", "property": "Bader charges", "method": {"name": "r²SCAN, with Bader's analysis of the density", "program": "our DFT code", "known_error": "In our tests on over 100 crystals, our DFT code's and VASP's mean charges of an element differed by 0.01 e in the median, and by about 0.3 e at most, in perchlorates, where our DFT code's match a calculation with all the electrons."}, "notes": ["A Bader charge is not an oxidation state: in a salt it's usually smaller, and in an alloy it also counts how the atoms share the space.", "Our own script averages the atoms' charges, and gives any maximum of the density on a bond between two like atoms of a non-metal or metalloid to those atoms.", "Electrons between the atoms, as in an electride, count as an atom's unless the density has a maximum there."], "structure": {"cell": {"a": 3.739, "c": 11.138}, "sites": [["Sr", "1a", 0, 0, 0], ["Ca", "2g", 0, 0, 0.3399], ["Zn", "1d", 0.5, 0.5, 0.5], ["Zn", "2h", 0.5, 0.5, 0.1863]], "relaxed_in": "r²SCAN", "starting_structure": "a calculated one from the Alexandria database"}, "values": {"mean_charges_e": {"Sr": 1.22, "Ca": 1.29, "Zn": -1.27}, "mean_basin_volumes_Å3": {"Sr": 21.6, "Ca": 15.6, "Zn": 34.3}}, "ground_state": {"method": "r²SCAN", "program": "our DFT code", "energy_above_hull_meV_per_atom": 42, "magnetic_order": "none"}, "run_times": {"this_property": ["Our DFT code, r²SCAN single point with Bader charges (6 atoms, 588 k-points): 14 s on 4 vCPUs (AMD EPYC)."]}}